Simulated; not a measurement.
{"formula": "PN4H8At", "space_group": "P4/nbm", "property": "band gap", "method": {"name": "HSE06, without phonons or spin–orbit coupling, but for the values that name the coupling", "program": "dft", "known_error": "In our tests on crystals of molecules or rare-gas atoms, HSE06's gap was 2 to 4.6 eV narrower than our G₀W₀'s and 3.8 narrower than one measured band gap, though 0.3 above one edge of absorption."}, "notes": ["The change that spin–orbit coupling makes to the gap is from HSE06 made self-consistent with it.", "The remaining notes are on the crystal's structure and ground state.", "Nearly all the compounds of At from which the hull is built are copies of like elements' compounds, so a missing competing phase is likelier than usual.", "Spin–orbit coupling, left out unless a result names it, is strong in At. In our r²SCAN tests it raised four astatides' formation energies by 0.2 eV per At atom, lowered KAtF₄'s by as much, and narrowed the astatides' gaps by up to 0.9 eV."], "structure": {"origin_choice": 2, "cell": {"a": 8.63, "c": 4.738}, "sites": [["P", "2c", 0.75, 0.25, 0], ["N", "8m", 0.1315, 0.8685, 0.1547], ["H", "16n", 0.0294, 0.6699, 0.7654], ["At", "2b", 0.25, 0.25, 0.5]], "relaxed_in": "r²SCAN+rVV10", "starting_structure": "a guess, made by putting other elements into another crystal's structure, with its cell estimated from like compounds, by learned potentials and a fit to DFT's volumes"}, "values": {"band_gap_eV": 4.38, "gap_type": "direct", "valence_top_at": "Γ", "conduction_bottom_at": "Γ", "least_direct_gap_eV": 4.38, "band_gap_with_spin_orbit_eV": 3.82, "least_direct_gap_with_spin_orbit_eV": 3.82}, "ground_state": {"method": "r²SCAN+rVV10", "program": "dft", "energy_above_hull_meV_per_atom": 12, "band_gap_eV": 3.76, "band_gap_with_spin_orbit_eV": 3.25, "magnetic_order": "none"}, "run_times": {"this_property": ["HSE06 single point, 2 runs (28 atoms): 20 s (12 k-points) and 25 s (16 k-points) on 16 vCPUs (Intel Xeon).", "HSE06+SOC single point (28 atoms, 12 k-points): 5.7 min on 16 vCPUs (Intel Xeon).", "Together these used 1.7 vCPU-hours."]}}